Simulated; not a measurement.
{"formula": "MoFeB2", "space_group": "Amm2", "property": "plasma frequency and Fermi velocity", "method": {"name": "r²SCAN", "program": "The DFT code and BoltzTraP2 26.3.1", "known_error": "In our tests on 28 metals, its plasma frequencies missed the measured ones by 13% in the median and were mostly too high, most of all in the magnets Fe and FeSn, at 1.7 and 2.6 times the measured."}, "notes": ["BoltzTraP2 interpolated the bands from 808 irreducible k-points. The sums over the Fermi surface are at 300 K, without spin–orbit coupling. The plasma frequency is Drude's, unscreened. All electrons are taken to have one mean free path λ, which isn't calculated. Correlations that make electrons heavier are left out.", "These are the figures of the magnetic order that is given, and can change much with that order.", "The remaining notes are on the crystal's structure and ground state.", "r²SCAN puts the magnetic metals Cr, Fe and Co too low in energy beside many of their compounds, so one that has been made can seem unstable, most of all where that element is among its competing phases.", "r²SCAN can give a metal moments that are too large, or that the real one lacks, and can choose the wrong order."], "structure": {"cell": {"a": 3.028, "b": 3.093, "c": 8.01}, "sites": [["Mo", "2a", 0, 0, 0], ["Fe", "2b", 0.5, 0, 0.2861], ["B", "2a", 0, 0, 0.7139], ["B", "2b", 0.5, 0, 0.5868]], "relaxed_in": "r²SCAN", "starting_structure": "a calculated one from the Alexandria database"}, "values": {"plasma_frequency_eV": 4.65, "rms_fermi_velocity_1e5_m_per_s": 4.43, "resistivity_times_mean_free_path_1e-16_ohm_m2": 10.7, "lowest_plasma_frequency_eV": 4.47, "highest_plasma_frequency_eV": 4.89, "resistivity_times_mean_free_path_along_best_axis_1e-16_ohm_m2": 8.93, "resistivity_times_mean_free_path_along_worst_axis_1e-16_ohm_m2": 12.8, "spin_polarisation_of_current_percent": -24}, "ground_state": {"method": "r²SCAN", "program": "dft", "energy_above_hull_meV_per_atom": 50, "magnetic_order": "ferromagnetic"}, "notes_on_the_results": {"notes": ["The plasma frequency is 4.89 eV along a, 4.57 along b and 4.47 along c, with a root mean square of 4.65.", "The resistivity times λ is 8.93 × 10⁻¹⁶ Ω m² along a, 11.1 along b and 12.8 along c, with a harmonic mean of 10.7.", "The mean plasma frequency is 2.86 eV for the majority spin and 3.66 eV for the minority spin, which add in squares. In these sums the two spins have 0.16 and 0.24 states per eV and atom, with root-mean-square velocities of 4.29 and 4.52 × 10⁵ m/s. With one relaxation time, the current's spin polarisation is 24%, in favour of the minority spin."]}, "run_times": {"this_property": ["r²SCAN single point with band energies, 3 runs (4 atoms, 5,400 k-points, spin-polarised): from 11 s (bands at 808 k-points) to 22 s (bands at 320 k-points) on 16 vCPUs (AMD EPYC), summing to 49 s.", "BoltzTraP2, band interpolation and Boltzmann transport, 2 runs (4 atoms, 6 bands): 10 s (335 irreducible k-points) and 13 s (808 irreducible k-points) on 4 vCPUs (AMD EPYC).", "Together these used 15 vCPU-minutes."]}}